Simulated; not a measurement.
{"formula": "C24H20AsI", "space_group": "I-4", "property": "effective masses", "method": {"name": "r²SCAN+rVV10 without spin–orbit coupling or phonons, as the bare bands' conductivity masses, averaged over each edge's carriers at 300 K", "program": "The DFT code and BoltzTraP2 26.3.1"}, "notes": ["A carrier's mass is the harmonic mean over directions.", "The distance to the next band is the least at one k-point, among the states within 0.1 eV of the edge.", "Spin–orbit coupling on its heavy atoms can change the masses markedly.", "Values are capped at 50 mₑ. A heavier mass is only rough, and the interpolation's noise can make it far too light.", "Coordinates of k are in the reciprocal axes of the conventional cell.", "The remaining notes are on the crystal's structure and ground state.", "In a crystal of molecules, the gap in r²SCAN+rVV10 was typically 35 to 45% narrower than by G₀W₀ in our tests.", "With spin–orbit coupling a gap in r²SCAN+rVV10 is usually too narrow, so it needn't be nearer the real one than the gap without."], "values": {"electron_mass_mₑ": 7.3, "electron_masses_by_direction_mₑ": {"in the ab plane": "over 50", "along c": 2.6}, "electron_density_of_states_mass_mₑ": 9.9, "effective_density_of_conduction_states_at_300_K_per_cm3": 7.8e+20, "conduction_bottom_at": "near k = (0, 0, 0.47)", "distance_to_the_next_conduction_band_eV": 0.05, "hole_mass_mₑ": 29, "hole_masses_by_direction_mₑ": {"in the ab plane": 22, "along c": "over 50"}, "hole_density_of_states_mass_mₑ": 27, "effective_density_of_valence_states_at_300_K_per_cm3": 3.6e+21, "valence_top_at": "zone-boundary point k = (0.5, 0.5, 0.5)", "distance_to_the_next_valence_band_eV": 0.0}, "structure": {"cell": {"a": 11.993, "c": 6.676}, "sites": [["C", "8g", 0.0457, 0.2175, 0.8339], ["C", "8g", 0.0644, 0.8422, 0.2945], ["C", "8g", 0.0751, 0.105, 0.833], ["C", "8g", 0.0977, 0.2893, 0.6996], ["C", "8g", 0.1378, 0.7885, 0.423], ["C", "8g", 0.1798, 0.2494, 0.5711], ["H", "8g", 0.0228, 0.1819, 0.2932], ["H", "8g", 0.0164, 0.7504, 0.9366], ["H", "8g", 0.0731, 0.3762, 0.6932], ["H", "8g", 0.1075, 0.7216, 0.5168], ["H", "8g", 0.1947, 0.7184, 0.0359], ["As", "2a", 0, 0, 0], ["I", "2c", 0, 0.5, 0.25]], "relaxed_in": "r²SCAN+rVV10", "starting_structure": "a measured one from the Crystallography Open Database"}, "ground_state": {"method": "r²SCAN+rVV10", "program": "dft", "energy_above_hull_meV_per_atom": 183, "magnetic_order": "none"}, "notes_on_the_results": {"notes": ["The conduction band comes within 0.02 eV of its bottom at the zone-boundary point k = (0.5, 0.5, 0.5) too.", "Electrons, whose edge lies at a point near k = (0, 0, 0.47): 89 mₑ in the ab plane and 2.59 along c, with a harmonic mean of 7.34. Their band comes within 0.02 eV of that edge at the zone-boundary point k = (0.5, 0.5, 0.5), where the gap counts as direct. Their density-of-states mass, with all bands and valleys, is 9.88 mₑ. At the edge's own wavevector, the next band lies 0.34 eV higher. Among the states within 0.1 eV of the edge, that vertical distance falls to about 0.05 eV.", "Holes, whose edge lies at the zone-boundary point k = (0.5, 0.5, 0.5): 21.7 mₑ in the ab plane and 82 along c, with a harmonic mean of 28.7. Their density-of-states mass, with all bands and valleys, is 27.2 mₑ. At the edge's own wavevector, the next band lies 0.05 eV lower. Among the states within 0.1 eV of the edge, that vertical distance falls to zero.", "The remaining notes are on the crystal's structure and ground state.", "Its volume ends 6% smaller than in the measured structure from which it began. The calculation leaves out thermal and zero-point expansion."], "on_the_method": {"known_error": "We have no test on crystals of molecules or on bands as narrow as its electrons' and holes', whose masses depend strongly on the functional, and whose real carriers often hop as small polarons."}}, "run_times": {"this_property": ["r²SCAN+rVV10 single point with band energies, 6 runs (46 atoms, 24 k-points): from 5 s (bands at 2 k-points) to 2.8 min (bands at 320 k-points) on 16 vCPUs, summing to 6.1 min.", "BoltzTraP2, band interpolation and Boltzmann transport (46 atoms, 7 bands, 134 irreducible k-points): 6 s on 4 vCPUs (AMD EPYC).", "Together these used 97 vCPU-minutes."]}}